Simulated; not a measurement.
{"formula": "EuOs4Sb12", "space_group": "Im-3", "property": "a calculation that gave no result", "of": "relaxed structure and ground state", "method": {"name": "rVV10", "program": "VASP 6.6.1", "in_general": "The crystal is relaxed with density functional theory in VASP, a plane-wave PAW code, using rVV10, a nonlocal van der Waals functional, with spin. DFT starts from a learned potential's guess (PET-MAD or PET-OMat) where that lies near the starting structure, and from the starting structure too where the guess goes far. A few collinear magnetic orders are tried wherever a moment survives, and the relaxation keeps the starting symmetry unless such an order lowers it. All this is at 0 K, for perfectly ordered crystals, without zero-point energy, spin–orbit coupling or a Hubbard U. VASP gives the energies, forces and stresses, and our own optimiser moves the atoms and the cell, with the stress corrected for the finite cutoff."}, "notes": ["Its times may leave out other runs that it had begun."], "structure": {"relaxed_in": null, "starting_structure": "a calculated one from the Materials Project", "before_relaxation": {"space_group": "Im-3", "cell": {"a": 9.659}, "sites": [["Eu", "2a", 0, 0, 0], ["Os", "8c", 0.25, 0.25, 0.25], ["Sb", "24g", 0, 0.1569, 0.3396]]}}, "notes_on_the_results": {"notes": ["The electrons did not reach self-consistency."]}, "run_times": {"this_calculation": ["VASP, rVV10 single point, 8 runs (spin-polarised): from 3.4 min (17 atoms, 3×3×3 k-mesh, light settings) to 4.3 h (68 atoms, 16 k-points, light settings) on 32 vCPUs, summing to 7.8 h.", "The learned potential PET-OMat, finite-difference Hessian to precondition DFT's relaxation (17 atoms): 8 s on 4 vCPUs (Intel Xeon).", "VASP, rVV10 relaxation (17 atoms, 4×4×4 k-mesh, spin-polarised, 3 steps): 10 min on 32 vCPUs (Intel Xeon).", "VASP, rVV10 single point with band energies, with its SCF unconverged, 2 runs (17 atoms, 108 k-points, spin-polarised): 26 to 82 min each on 32 vCPUs (Intel Xeon).", "VASP, check of an input that wasn't run, unfinished: 2 s on 32 vCPUs (AMD EPYC).", "Together these used 312 vCPU-hours."]}}